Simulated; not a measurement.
{"material": "Zr₂Rh on GaN(10-10)", "family": "contacts to nitride semiconductors", "design": {"semiconductor": "GaN", "face": "(10-10)", "contact": "Zr2Rh"}, "name": "Zr₂Rh on GaN(10-10)", "semiconductor": "GaN", "semiconductor_face": "(10-10)", "contact": "Zr2Rh", "contact_structure": "relaxed from COD 1524522", "contact_space_group": "I4/mcm", "spin": "none, so any magnetic order is left out", "terminating_element": null, "segregated_element": null, "method": "Periodic cells of alternating semiconductor and contact, each with two interfaces and its own orientation of the contact, which takes the strain. The learned potential PET-MAD chose each cell's endings and arrangement. Our DFT code then relaxed all but the semiconductor's middle in r²SCAN (PAW, 480 eV). A barrier joins r²SCAN's Fermi level to the bulk's HSE06 band edges through the electrostatic potential in that middle, with spin–orbit coupling in the valence edge. It and the interface energy are means of the cell's two interfaces. The interface energy is against the bulk semiconductor and the strained contact, whose strain energy is the learned potential's, at the chemical potentials given, which are in the middle of any range that is left free, and against the pure element for any added atoms. That with no reservoir has each cell at the potentials that favour it least, of those that the two crystals allow. A relaxation has settled once its forces are under 0.12 eV/Å and the next step promises under 0.03 eV, or once they are under 0.35 eV/Å and two steps have gained under 0.03 eV.", "check_against_measurements": {"summary": "This method failed its comparison with measurements on such contacts. Against published electron barriers of 13 contacts on GaN and AlN, it was 1.16 eV off (root mean square), though studies of n-type and p-type layers differ by more than that among themselves. Within one study, the difference between two contacts was 1.00 eV off, which is worse than the 0.42 eV of predicting none. AlGaN₂, BN, most compounds and interface energies are unchecked. That comparison came before the search was made to favour stoichiometric faces, and a rerun of most of its cases was still worse than predicting none. The calculated gaps of GaN and AlN are 3.15 and 5.61 eV, against a measured 3.43 (Liu et al., MRS Proceedings) and 6.02 (Physical Review B 82, 075208, 2010). So these values are this method's, and aren't known to be a real contact's.", "properties": {}}, "notes": ["every interface is clean and at 0 K; the search lets the outer 3 to 4 Å of each crystal mix, which for a reactive metal can take up most or all of the contact, as that may be only 11 Å thick", "the search is short and can miss the lowest arrangement, and the barriers have no image lowering or band bending", "the k-mesh is shifted to leave out the zone's centre, so states at a band's very edge aren't sampled; a negative barrier means that the Fermi level lies in the band, and its size is rough", "VASP supplied the band edges' small steps from the k-mesh to the true extrema, and the spin–orbit shift", "in choosing the cells, any more or less N than a stoichiometric face has was priced at whichever end of the semiconductor's range of chemical potentials favours it least"], "caution": "Some of these results are doubtful; see the notes after them.", "electron_barrier_eV": 0.64, "hole_barrier_eV": 2.51, "hse06_band_gap_eV": 3.15, "interface_energy_J_per_m2": -0.42, "interface_energy_with_no_reservoir_J_per_m2": -0.03, "values_are": "means over the cells", "cells_without_a_result": 0, "barrier_standard_error_eV": 0.19, "barrier_standard_error_is": "from the 0.27 eV by which such a contact's cells usually scatter", "chemical_potentials_against_the_elements_eV": {"Ga": -0.65, "N": -0.65, "Zr": -0.44, "Rh": -0.89}, "cells": [{"contact_face": "(110)", "contact_strains_percent": [1.0, -5.3], "area_angstrom2": 49.7, "formula": "Ga48N50Rh12Zr28", "electron_barrier_eV": 0.57, "hole_barrier_eV": 2.59, "interface_energy_J_per_m2": -0.57, "rough_electron_barriers_at_the_semiconductors_upper_and_lower_faces_from_the_field_in_its_middle_eV": [0.31, 0.83], "k_mesh": [6, 4, 1], "largest_force_eV_per_angstrom": 0.066, "relaxation_settled": true, "thickest_mixed_layer_angstrom": 3.1, "contact_atoms": 40, "contact_atoms_over_3.6_angstrom_from_the_semiconductors": 18, "structure_from_the_learned_potential": {"lattice_angstrom": [[0.0, 5.194, 0.0], [-9.565, 0.0, 0.0], [4.469, 1.34, 38.804]], "species": ["Zr", "Zr", "Rh", "Rh", "Rh", "Rh", "Zr", "Zr", "Ga", "Ga", "Zr", "Zr", "N", "N", "Ga", "N", "Zr", "N", "Ga", "Ga", "Ga", "N", "N", "Ga", "N", "Ga", "N", "N", "Ga", "N", "N", "Ga", "Ga", "Ga", "N", "N", "N", "N", "Ga", "Ga", "Ga", "Ga", "N", "Ga", "N", "Ga", "N", "Ga", "N", "Ga", "N", "Ga", "N", "Ga", "N", "Ga", "N", "Ga", "N", "Ga", "N", "Ga", "N", "Ga", "N", "Ga", "N", "Ga", "N", "Ga", "N", "Ga", "N", "Ga", "N", "Ga", "N", "Ga", "N", "Ga", "N", "Ga", "N", "Ga", "N", "Ga", "N", "Ga", "N", "Ga", "Ga", "Ga", "N", "N", "N", "N", "Ga", "N", "Ga", "N", "Ga", "N", "Zr", "Ga", "N", "N", "Zr", "Ga", "N", "N", "Zr", "Zr", "Zr", "Ga", "Zr", "Zr", "Rh", "Rh", "Rh", "Rh", "Zr", "Zr", "Zr", "Zr", "Zr", "Zr", "Zr", "Zr", "Rh", "Rh", "Rh", "Rh", "Zr", "Zr", "Zr", "Zr", "Zr", "Zr"], "cartesian_positions_angstrom": [[-2.317, 1.58, -16.304], [-7.335, 4.199, -16.267], [-7.264, 1.487, -15.684], [-2.389, 4.287, -15.634], [-4.823, 0.323, -15.58], [-9.566, 3.086, -15.258], [-4.813, 2.929, -14.785], [-9.562, 0.625, -13.779], [-2.057, 2.686, -13.734], [-7.546, 2.846, -13.676], [-6.422, 0.204, -13.099], [-3.135, 0.169, -13.094], [-8.212, 5.166, -12.107], [-1.354, 5.139, -12.089], [-4.754, 2.761, -12.007], [-4.782, 0.775, -11.889], [-0.012, 3.47, -11.733], [-4.779, 3.272, -10.135], [-7.976, 5.182, -10.102], [-1.594, 5.178, -10.092], [-4.784, 5.226, -10.09], [-8.089, 3.209, -10.096], [-1.482, 3.203, -10.086], [-6.432, 2.611, -9.26], [-6.401, 0.65, -9.231], [-3.135, 2.609, -9.249], [-3.169, 0.648, -9.226], [-0.001, 0.618, -9.176], [-9.565, 2.545, -9.02], [-6.383, 3.23, -7.403], [-3.183, 3.229, -7.396], [-6.386, 5.187, -7.359], [-3.182, 5.186, -7.355], [0.0, 5.173, -7.313], [0.0, 3.228, -7.256], [-4.784, 0.636, -6.467], [-7.964, 0.636, -6.437], [-1.601, 0.635, -6.436], [-4.784, 2.597, -6.467], [-7.943, 2.59, -6.406], [-1.62, 2.589, -6.405], [-4.783, 0.001, -4.603], [-4.783, 3.234, -4.626], [-1.596, -0.0, -4.584], [-1.601, 3.24, -4.59], [-7.968, -0.0, -4.585], [-7.965, 3.24, -4.591], [-6.377, 2.599, -3.682], [-6.377, 0.642, -3.682], [-3.188, 2.599, -3.682], [-3.188, 0.642, -3.682], [0.0, 2.599, -3.682], [0.0, 0.642, -3.682], [-3.188, 0.002, -1.841], [-3.188, 3.239, -1.841], [0.0, 0.002, -1.841], [0.0, 3.239, -1.841], [-6.377, 0.002, -1.841], [-6.377, 3.239, -1.841], [-4.783, 2.599, -0.92], [-4.783, 0.642, -0.92], [-1.594, 2.599, -0.92], [-1.594, 0.642, -0.92], [-7.971, 2.599, -0.92], [-7.971, 0.642, -0.92], [-1.594, 0.002, 0.92], [-1.594, 3.239, 0.92], [-7.971, 0.002, 0.92], [-7.971, 3.239, 0.92], [-4.783, 0.002, 0.92], [-4.783, 3.239, 0.92], [-3.188, 2.599, 1.841], [-3.188, 0.642, 1.841], [0.0, 2.599, 1.841], [0.0, 0.642, 1.841], [-6.377, 2.599, 1.841], [-6.377, 0.642, 1.841], [0.0, 0.002, 3.682], [0.0, 3.239, 3.682], [-6.377, 0.002, 3.682], [-6.377, 3.239, 3.682], [-3.188, 0.002, 3.682], [-3.188, 3.239, 3.682], [-1.61, 2.601, 4.574], [-1.611, 0.65, 4.584], [-7.96, 2.604, 4.574], [-7.959, 0.652, 4.582], [-4.775, 2.605, 4.623], [-4.777, 0.637, 4.654], [-1.654, 5.193, 6.375], [-7.919, 5.208, 6.378], [-4.771, 5.196, 6.484], [-1.655, 3.249, 6.43], [-7.933, 3.26, 6.441], [-4.754, 3.237, 6.515], [-0.009, 0.703, 7.147], [-0.016, 2.641, 7.224], [-6.386, 0.663, 7.415], [-6.358, 2.626, 7.405], [-3.162, 0.633, 7.479], [-3.175, 2.606, 7.501], [-0.159, 3.192, 9.062], [-0.06, 5.262, 9.097], [-3.144, 5.156, 9.299], [-6.304, 3.169, 9.32], [-3.15, 3.192, 9.416], [-6.429, 0.093, 9.489], [-8.089, 2.822, 10.317], [-4.55, 0.57, 10.489], [-1.588, 0.521, 10.523], [-1.443, 2.743, 10.747], [-4.757, 2.748, 10.826], [-8.892, 0.371, 11.814], [-6.13, 0.531, 12.282], [-2.993, 0.331, 12.333], [-7.544, 2.971, 13.142], [-2.888, 2.932, 13.241], [-0.535, 1.671, 13.743], [-5.183, 4.148, 13.928], [-7.742, 0.224, 14.256], [-0.732, 4.229, 14.452], [-5.023, 1.617, 14.631], [-6.606, 4.251, 16.348], [-2.024, 1.639, 16.058], [-8.444, 1.753, 16.234], [-3.52, 4.244, 16.145], [-5.096, 1.65, 17.748], [-0.398, 4.265, 17.609], [-7.536, 0.357, 18.58], [-2.736, 2.952, 18.589], [-5.125, 4.24, 18.615], [-0.362, 1.652, 18.54], [-7.543, 2.954, 19.385], [-2.728, 0.351, 19.35], [-4.369, 2.977, 20.985], [-9.077, 0.331, 20.902], [-5.922, 0.346, 20.986], [-1.191, 2.971, 20.885]]}, "structure_relaxed_in_r2scan": {"lattice_angstrom": [[0.0, 5.194, 0.0], [-9.565, 0.0, 0.0], [4.418, 1.289, 38.709]], "species": ["Zr", "Zr", "Rh", "Rh", "Rh", "Rh", "Zr", "Zr", "Ga", "Ga", "Zr", "Zr", "N", "N", "Ga", "N", "Zr", "N", "Ga", "Ga", "Ga", "N", "N", "Ga", "N", "Ga", "N", "N", "Ga", "N", "N", "Ga", "Ga", "Ga", "N", "N", "N", "N", "Ga", "Ga", "Ga", "Ga", "N", "Ga", "N", "Ga", "N", "Ga", "N", "Ga", "N", "Ga", "N", "Ga", "N", "Ga", "N", "Ga", "N", "Ga", "N", "Ga", "N", "Ga", "N", "Ga", "N", "Ga", "N", "Ga", "N", "Ga", "N", "Ga", "N", "Ga", "N", "Ga", "N", "Ga", "N", "Ga", "N", "Ga", "N", "Ga", "N", "Ga", "N", "Ga", "Ga", "Ga", "N", "N", "N", "N", "Ga", "N", "Ga", "N", "Ga", "N", "Zr", "Ga", "N", "N", "Zr", "Ga", "N", "N", "Zr", "Zr", "Zr", "Ga", "Zr", "Zr", "Rh", "Rh", "Rh", "Rh", "Zr", "Zr", "Zr", "Zr", "Zr", "Zr", "Zr", "Zr", "Rh", "Rh", "Rh", "Rh", "Zr", "Zr", "Zr", "Zr", "Zr", "Zr"], "cartesian_positions_angstrom": [[-2.31, 1.679, -16.333], [-7.309, 4.212, -16.275], [-7.282, 1.485, -15.617], [-2.368, 4.334, -15.516], [-4.807, 0.339, -15.461], [-9.557, 3.134, -15.16], [-4.83, 2.932, -14.79], [-9.564, 0.68, -13.792], [-2.061, 2.653, -13.672], [-7.469, 2.889, -13.651], [-6.453, 0.238, -13.093], [-3.132, 0.13, -13.111], [-8.229, 5.285, -12.052], [-1.38, 5.142, -12.069], [-4.748, 2.719, -12.022], [-4.784, 0.726, -11.887], [0.01, 3.516, -11.784], [-4.779, 3.268, -10.143], [-7.985, 5.211, -10.092], [-1.588, 5.184, -10.094], [-4.784, 5.221, -10.095], [-8.088, 3.242, -10.075], [-1.476, 3.222, -10.062], [-6.434, 2.63, -9.274], [-6.394, 0.668, -9.217], [-3.128, 2.619, -9.267], [-3.173, 0.658, -9.218], [-0.005, 0.642, -9.148], [-9.564, 2.568, -9.03], [-6.382, 3.244, -7.39], [-3.182, 3.242, -7.388], [-6.385, 5.2, -7.37], [-3.182, 5.197, -7.369], [-0.001, 5.185, -7.32], [0.001, 3.244, -7.238], [-4.783, 0.647, -6.461], [-7.962, 0.647, -6.428], [-1.604, 0.644, -6.426], [-4.783, 2.608, -6.476], [-7.944, 2.601, -6.413], [-1.62, 2.598, -6.413], [-4.783, 0.004, -4.615], [-4.783, 3.239, -4.615], [-1.598, 0.001, -4.594], [-1.601, 3.242, -4.579], [-7.968, 0.001, -4.595], [-7.964, 3.243, -4.579], [-6.377, 2.599, -3.682], [-6.377, 0.642, -3.682], [-3.188, 2.599, -3.682], [-3.188, 0.642, -3.682], [0.0, 2.599, -3.682], [0.0, 0.642, -3.682], [-3.188, 0.002, -1.841], [-3.188, 3.239, -1.841], [0.0, 0.002, -1.841], [0.0, 3.239, -1.841], [-6.377, 0.002, -1.841], [-6.377, 3.239, -1.841], [-4.783, 2.599, -0.92], [-4.783, 0.642, -0.92], [-1.594, 2.599, -0.92], [-1.594, 0.642, -0.92], [-7.971, 2.599, -0.92], [-7.971, 0.642, -0.92], [-1.594, 0.002, 0.92], [-1.594, 3.239, 0.92], [-7.971, 0.002, 0.92], [-7.971, 3.239, 0.92], [-4.783, 0.002, 0.92], [-4.783, 3.239, 0.92], [-3.188, 2.599, 1.841], [-3.188, 0.642, 1.841], [0.0, 2.599, 1.841], [0.0, 0.642, 1.841], [-6.377, 2.599, 1.841], [-6.377, 0.642, 1.841], [0.0, 0.002, 3.682], [0.0, 3.239, 3.682], [-6.377, 0.002, 3.682], [-6.377, 3.239, 3.682], [-3.188, 0.002, 3.682], [-3.188, 3.239, 3.682], [-1.611, 2.598, 4.589], [-1.609, 0.647, 4.572], [-7.961, 2.603, 4.586], [-7.961, 0.653, 4.567], [-4.775, 2.604, 4.638], [-4.776, 0.638, 4.642], [-1.647, 5.186, 6.384], [-7.928, 5.208, 6.385], [-4.764, 5.193, 6.496], [-1.656, 3.242, 6.419], [-7.938, 3.258, 6.422], [-4.756, 3.234, 6.503], [-0.009, 0.691, 7.148], [-0.018, 2.631, 7.243], [-6.384, 0.661, 7.389], [-6.367, 2.626, 7.411], [-3.156, 0.626, 7.46], [-3.175, 2.596, 7.514], [-0.127, 3.206, 9.049], [-0.074, 5.278, 9.133], [-3.134, 5.133, 9.312], [-6.327, 3.208, 9.285], [-3.164, 3.175, 9.379], [-6.426, 0.106, 9.486], [-8.1, 2.864, 10.288], [-4.568, 0.604, 10.444], [-1.605, 0.409, 10.558], [-1.428, 2.883, 10.846], [-4.721, 2.766, 10.816], [-8.918, 0.373, 11.808], [-6.102, 0.572, 12.241], [-2.991, 0.362, 12.338], [-7.61, 2.936, 13.081], [-2.932, 2.992, 13.248], [-0.6, 1.661, 13.677], [-5.293, 4.123, 13.856], [-7.797, 0.266, 14.151], [-0.722, 4.222, 14.506], [-5.079, 1.632, 14.666], [-6.689, 4.279, 16.291], [-2.094, 1.642, 16.037], [-8.516, 1.76, 16.248], [-3.579, 4.256, 16.076], [-5.146, 1.66, 17.702], [-0.48, 4.252, 17.605], [-7.56, 0.396, 18.493], [-2.795, 2.928, 18.517], [-5.179, 4.232, 18.569], [-0.399, 1.651, 18.511], [-7.575, 2.998, 19.375], [-2.809, 0.355, 19.35], [-4.388, 3.007, 20.913], [-9.116, 0.315, 20.876], [-5.946, 0.383, 20.95], [-1.223, 2.969, 20.843]]}}, {"contact_face": "(112)", "contact_strains_percent": [4.2, -3.7], "area_angstrom2": 49.7, "formula": "Ga55N55Rh13Zr22", "electron_barrier_eV": 0.71, "hole_barrier_eV": 2.44, "interface_energy_J_per_m2": -0.27, "rough_electron_barriers_at_the_semiconductors_upper_and_lower_faces_from_the_field_in_its_middle_eV": [0.64, 0.78], "k_mesh": [6, 4, 1], "largest_force_eV_per_angstrom": 0.109, "relaxation_settled": true, "thickest_mixed_layer_angstrom": 2.2, "contact_atoms": 35, "contact_atoms_over_3.6_angstrom_from_the_semiconductors": 17, "structure_from_the_learned_potential": {"lattice_angstrom": [[0.0, 5.194, 0.0], [-9.565, 0.0, 0.0], [-4.654, -0.932, 39.329]], "species": ["Zr", "Rh", "Zr", "Zr", "Rh", "N", "Zr", "Ga", "Rh", "Rh", "Zr", "Zr", "Zr", "Ga", "N", "N", "Ga", "N", "Ga", "N", "Ga", "Ga", "Ga", "N", "N", "Ga", "N", "N", "Ga", "N", "Ga", "N", "Ga", "Ga", "N", "Ga", "N", "N", "N", "N", "Ga", "Ga", "Ga", "Ga", "N", "Ga", "N", "Ga", "N", "Ga", "N", "Ga", "N", "Ga", "N", "Ga", "N", "Ga", "N", "Ga", "N", "Ga", "N", "Ga", "N", "Ga", "N", "Ga", "N", "Ga", "N", "Ga", "N", "Ga", "N", "Ga", "N", "Ga", "N", "Ga", "N", "Ga", "N", "Ga", "N", "Ga", "N", "Ga", "N", "Ga", "N", "Ga", "Ga", "Ga", "N", "N", "N", "Ga", "Ga", "N", "Ga", "N", "N", "N", "Ga", "N", "N", "Ga", "Ga", "Ga", "Ga", "N", "Ga", "N", "N", "N", "N", "N", "Ga", "Ga", "Ga", "Zr", "Zr", "Zr", "Rh", "Rh", "Rh", "Zr", "Zr", "Rh", "Rh", "Zr", "Zr", "Zr", "Zr", "Zr", "Rh", "Rh", "Zr", "Zr", "Zr", "Zr", "Rh", "Rh", "Zr"], "cartesian_positions_angstrom": [[-4.819, 0.378, -17.159], [-6.93, 4.319, -16.257], [-1.616, 1.684, -16.213], [-7.986, 1.634, -16.224], [-2.721, 4.352, -16.128], [-0.055, 0.364, -15.478], [-4.822, 2.915, -15.308], [-9.442, 3.628, -14.873], [-2.595, 2.728, -13.924], [-7.046, 2.975, -13.926], [-0.116, 1.019, -13.284], [-3.177, 0.226, -13.213], [-6.536, 0.331, -13.169], [-4.797, 2.664, -12.249], [-1.503, 5.24, -12.022], [-4.84, 0.575, -12.011], [-1.264, 3.208, -11.929], [-8.102, 0.605, -11.884], [-8.088, 2.674, -11.793], [-4.786, 3.196, -10.281], [-4.799, 5.152, -10.154], [-8.0, 5.191, -10.056], [-1.587, 5.219, -10.047], [-1.573, 3.26, -10.005], [-7.97, 3.246, -9.995], [-3.213, 2.588, -9.256], [-3.222, 0.634, -9.236], [-6.364, 0.619, -9.213], [-6.327, 2.574, -9.213], [-0.008, 0.652, -9.15], [-0.009, 2.594, -9.104], [-3.206, 3.226, -7.4], [-3.2, 5.184, -7.365], [-6.369, 5.182, -7.353], [-6.358, 3.224, -7.379], [-0.004, 5.189, -7.304], [0.002, 3.24, -7.299], [-4.782, 0.634, -6.444], [-1.615, 0.638, -6.44], [-7.959, 0.636, -6.437], [-4.776, 2.59, -6.437], [-1.617, 2.597, -6.432], [-7.951, 2.593, -6.425], [-4.782, -0.001, -4.594], [-4.782, 3.236, -4.608], [-1.599, 0.001, -4.59], [-1.601, 3.239, -4.603], [-7.967, 0.0, -4.588], [-7.966, 3.239, -4.599], [-6.377, 2.599, -3.682], [-6.377, 0.642, -3.682], [-3.188, 2.599, -3.682], [-3.188, 0.642, -3.682], [0.0, 2.599, -3.682], [0.0, 0.642, -3.682], [-3.188, 0.002, -1.841], [-3.188, 3.239, -1.841], [0.0, 0.002, -1.841], [0.0, 3.239, -1.841], [-6.377, 0.002, -1.841], [-6.377, 3.239, -1.841], [-4.783, 2.599, -0.92], [-4.783, 0.642, -0.92], [-1.594, 2.599, -0.92], [-1.594, 0.642, -0.92], [-7.971, 2.599, -0.92], [-7.971, 0.642, -0.92], [-1.594, 0.002, 0.92], [-1.594, 3.239, 0.92], [-7.971, 0.002, 0.92], [-7.971, 3.239, 0.92], [-4.783, 0.002, 0.92], [-4.783, 3.239, 0.92], [-3.188, 2.599, 1.841], [-3.188, 0.642, 1.841], [0.0, 2.599, 1.841], [0.0, 0.642, 1.841], [-6.377, 2.599, 1.841], [-6.377, 0.642, 1.841], [0.0, 0.002, 3.682], [0.0, 3.239, 3.682], [-6.377, 0.002, 3.682], [-6.377, 3.239, 3.682], [-3.188, 0.002, 3.682], [-3.188, 3.239, 3.682], [-1.592, 2.598, 4.585], [-1.593, 0.642, 4.61], [-7.974, 2.598, 4.584], [-7.975, 0.642, 4.607], [-4.78, 2.599, 4.589], [-4.781, 0.642, 4.61], [-7.985, 5.196, 6.44], [-1.589, 5.198, 6.444], [-4.773, 5.195, 6.443], [-1.588, 3.243, 6.424], [-7.983, 3.241, 6.424], [-4.775, 3.238, 6.435], [-6.386, 2.594, 7.304], [-3.17, 2.598, 7.327], [-6.384, 0.64, 7.353], [-0.004, 2.601, 7.335], [-3.176, 0.64, 7.39], [-0.006, 0.642, 7.406], [-6.396, 3.232, 9.144], [-6.394, 5.182, 9.172], [-3.154, 3.24, 9.174], [-0.007, 3.252, 9.178], [-3.153, 5.195, 9.233], [-0.019, 5.206, 9.258], [-4.78, 2.575, 9.971], [-7.986, 2.603, 10.053], [-4.794, 0.632, 10.079], [-1.569, 2.618, 10.108], [-7.962, 0.653, 10.152], [-1.593, 0.67, 10.26], [-4.789, 3.236, 11.754], [-8.036, 3.284, 11.862], [-1.488, 3.346, 11.925], [-4.844, 0.059, 11.924], [-7.928, 0.132, 12.03], [-1.604, 0.242, 12.238], [-6.39, 2.85, 12.992], [-3.165, 2.98, 13.004], [-9.521, 3.181, 13.301], [-6.318, 0.325, 13.983], [-3.61, 0.557, 13.992], [-9.28, 0.722, 14.096], [-4.769, 3.642, 15.542], [-1.717, 4.98, 15.653], [-2.293, 2.434, 15.718], [-7.224, 2.31, 15.78], [-7.845, 4.809, 16.006], [-4.762, 0.986, 16.811], [-9.565, 2.237, 17.097], [-6.212, 3.567, 18.362], [-3.151, 3.567, 18.258], [-2.173, 0.963, 18.207], [-7.304, 1.02, 18.328], [-9.5, 4.802, 19.028], [-4.695, 0.913, 19.92], [-1.532, 2.162, 20.664], [-7.868, 2.184, 20.716], [-7.108, 4.796, 20.721], [-2.31, 4.783, 20.648], [-4.701, 3.438, 21.756]]}, "structure_relaxed_in_r2scan": {"lattice_angstrom": [[0.0, 5.194, 0.0], [-9.565, 0.0, 0.0], [-4.647, -0.909, 39.328]], "species": ["Zr", "Rh", "Zr", "Zr", "Rh", "N", "Zr", "Ga", "Rh", "Rh", "Zr", "Zr", "Zr", "Ga", "N", "N", "Ga", "N", "Ga", "N", "Ga", "Ga", "Ga", "N", "N", "Ga", "N", "N", "Ga", "N", "Ga", "N", "Ga", "Ga", "N", "Ga", "N", "N", "N", "N", "Ga", "Ga", "Ga", "Ga", "N", "Ga", "N", "Ga", "N", "Ga", "N", "Ga", "N", "Ga", "N", "Ga", "N", "Ga", "N", "Ga", "N", "Ga", "N", "Ga", "N", "Ga", "N", "Ga", "N", "Ga", "N", "Ga", "N", "Ga", "N", "Ga", "N", "Ga", "N", "Ga", "N", "Ga", "N", "Ga", "N", "Ga", "N", "Ga", "N", "Ga", "N", "Ga", "Ga", "Ga", "N", "N", "N", "Ga", "Ga", "N", "Ga", "N", "N", "N", "Ga", "N", "N", "Ga", "Ga", "Ga", "Ga", "N", "Ga", "N", "N", "N", "N", "N", "Ga", "Ga", "Ga", "Zr", "Zr", "Zr", "Rh", "Rh", "Rh", "Zr", "Zr", "Rh", "Rh", "Zr", "Zr", "Zr", "Zr", "Zr", "Rh", "Rh", "Zr", "Zr", "Zr", "Zr", "Rh", "Rh", "Zr"], "cartesian_positions_angstrom": [[-4.797, 0.394, -17.123], [-6.945, 4.284, -16.308], [-1.598, 1.673, -16.203], [-7.954, 1.594, -16.164], [-2.69, 4.353, -16.094], [-0.037, 0.427, -15.35], [-4.787, 2.948, -15.309], [-9.421, 3.651, -14.881], [-2.57, 2.672, -13.903], [-7.025, 2.998, -13.952], [-0.159, 1.067, -13.267], [-3.182, 0.198, -13.201], [-6.578, 0.324, -13.138], [-4.799, 2.673, -12.286], [-1.512, 5.224, -12.0], [-4.848, 0.576, -12.023], [-1.265, 3.221, -11.92], [-8.107, 0.649, -11.849], [-8.095, 2.723, -11.817], [-4.787, 3.209, -10.28], [-4.803, 5.161, -10.164], [-8.0, 5.207, -10.043], [-1.592, 5.212, -10.032], [-1.574, 3.257, -9.992], [-7.972, 3.263, -9.995], [-3.221, 2.596, -9.264], [-3.227, 0.642, -9.231], [-6.362, 0.635, -9.204], [-6.328, 2.588, -9.227], [-0.012, 0.66, -9.135], [-0.006, 2.6, -9.106], [-3.207, 3.233, -7.394], [-3.204, 5.19, -7.372], [-6.368, 5.189, -7.359], [-6.358, 3.233, -7.376], [-0.005, 5.192, -7.306], [0.003, 3.245, -7.29], [-4.782, 0.64, -6.44], [-1.617, 0.642, -6.437], [-7.958, 0.641, -6.434], [-4.778, 2.595, -6.441], [-1.618, 2.6, -6.438], [-7.95, 2.597, -6.43], [-4.782, -0.0, -4.599], [-4.782, 3.237, -4.602], [-1.6, 0.001, -4.595], [-1.6, 3.239, -4.599], [-7.967, 0.0, -4.593], [-7.965, 3.24, -4.595], [-6.377, 2.599, -3.682], [-6.377, 0.642, -3.682], [-3.188, 2.599, -3.682], [-3.188, 0.642, -3.682], [0.0, 2.599, -3.682], [0.0, 0.642, -3.682], [-3.188, 0.002, -1.841], [-3.188, 3.239, -1.841], [0.0, 0.002, -1.841], [0.0, 3.239, -1.841], [-6.377, 0.002, -1.841], [-6.377, 3.239, -1.841], [-4.783, 2.599, -0.92], [-4.783, 0.642, -0.92], [-1.594, 2.599, -0.92], [-1.594, 0.642, -0.92], [-7.971, 2.599, -0.92], [-7.971, 0.642, -0.92], [-1.594, 0.002, 0.92], [-1.594, 3.239, 0.92], [-7.971, 0.002, 0.92], [-7.971, 3.239, 0.92], [-4.783, 0.002, 0.92], [-4.783, 3.239, 0.92], [-3.188, 2.599, 1.841], [-3.188, 0.642, 1.841], [0.0, 2.599, 1.841], [0.0, 0.642, 1.841], [-6.377, 2.599, 1.841], [-6.377, 0.642, 1.841], [0.0, 0.002, 3.682], [0.0, 3.239, 3.682], [-6.377, 0.002, 3.682], [-6.377, 3.239, 3.682], [-3.188, 0.002, 3.682], [-3.188, 3.239, 3.682], [-1.593, 2.598, 4.589], [-1.593, 0.642, 4.606], [-7.975, 2.597, 4.587], [-7.975, 0.642, 4.604], [-4.781, 2.598, 4.593], [-4.781, 0.641, 4.607], [-7.99, 5.196, 6.442], [-1.593, 5.198, 6.447], [-4.777, 5.195, 6.448], [-1.592, 3.244, 6.422], [-7.987, 3.241, 6.421], [-4.779, 3.238, 6.434], [-6.392, 2.595, 7.31], [-3.174, 2.598, 7.335], [-6.388, 0.641, 7.345], [-0.01, 2.601, 7.34], [-3.179, 0.642, 7.384], [-0.01, 0.644, 7.397], [-6.406, 3.236, 9.138], [-6.401, 5.185, 9.177], [-3.16, 3.241, 9.17], [-0.017, 3.256, 9.171], [-3.159, 5.195, 9.24], [-0.029, 5.208, 9.262], [-4.789, 2.57, 9.971], [-7.998, 2.601, 10.053], [-4.801, 0.63, 10.069], [-1.577, 2.61, 10.112], [-7.973, 0.654, 10.141], [-1.599, 0.664, 10.246], [-4.807, 3.232, 11.75], [-8.06, 3.285, 11.856], [-1.501, 3.31, 11.932], [-4.854, 0.052, 11.93], [-7.933, 0.126, 12.033], [-1.624, 0.234, 12.258], [-6.415, 2.819, 12.965], [-3.177, 2.939, 12.998], [-9.542, 3.176, 13.336], [-6.32, 0.307, 13.967], [-3.615, 0.538, 13.974], [-9.27, 0.73, 14.092], [-4.773, 3.607, 15.547], [-1.69, 4.94, 15.686], [-2.187, 2.402, 15.64], [-7.243, 2.331, 15.743], [-7.809, 4.812, 16.015], [-4.722, 0.987, 16.772], [-9.52, 2.254, 17.151], [-6.19, 3.557, 18.384], [-3.112, 3.535, 18.269], [-2.159, 0.955, 18.182], [-7.265, 1.034, 18.323], [-9.49, 4.795, 19.076], [-4.674, 0.928, 19.903], [-1.489, 2.188, 20.681], [-7.844, 2.207, 20.754], [-7.043, 4.835, 20.743], [-2.311, 4.826, 20.643], [-4.676, 3.457, 21.666]]}}], "notes_on_the_results": {"notes": ["in cell 1 one or more of the contact's atoms have at least four N neighbours, as in their nitride, which the mixed layer's thickness can miss; the barrier is that of this reacted interface", "in all of its cells the two crystals have mixed, so the interface isn't abrupt: the barrier there is that of the mixed layer found, and not of the contact's own crystal and face, and the interface energy includes the heat of that reaction, as far as this thin cell and short search let it go", "the search could add or remove atoms at the chemical potentials given, as if from a reservoir, and the interface energy includes what that gained; had the two crystals been their only source, with pure elements left over, the same cells would give −0.03 J/m², or less if those elements reacted in turn"]}, "run_times": ["structure search with the learned potential PET-MAD, 2 runs (138 to 145 atoms): 522 to 1,022 s each on 16 vCPUs (AMD EPYC, Intel Xeon).", "r²SCAN relaxation in our DFT code, 2 runs (138 to 145 atoms): 253 to 533 s each on 16 vCPUs (AMD EPYC).", "r²SCAN single point in our DFT code (138 atoms): 1,768 s on 16 vCPUs (Intel Xeon).", "r²SCAN single point in our DFT code (145 atoms): 531 s on 16 vCPUs (Intel Xeon)."]}